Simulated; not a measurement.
{"formula": "BaSr2Ca2", "space_group": "P4/mbm", "property": "electric field gradients and quadrupole couplings", "method": {"name": "r²SCAN", "program": "dft", "known_error": "In our tests on 74 crystals, none a known magnet or with a U, 83 quadrupole couplings lay typically 10% from the measured ones, but small ones can be far off, and in four salts with nearly degenerate d orbitals Fe's Mössbauer splittings were mostly 1.6 to 3 times too large."}, "notes": ["The gradients are for atoms at rest. Vzz is the tensor's principal value of largest size. A coupling is the size of eQVzz/h, for the isotope's tabulated quadrupole moment Q (Stone, IAEA, INDC(NDS)-0833, 2021)."], "caution": "Some of these results are doubtful; see the notes after them.", "structure": {"cell": {"a": 11.14, "c": 4.386}, "sites": [["Ba", "2a", 0, 0, 0], ["Sr", "4h", 0.1692, 0.6692, 0.5], ["Ca", "4g", 0.3752, 0.8752, 0]], "relaxed_in": "r²SCAN", "starting_structure": "a calculated one from the Alexandria database"}, "values": {"sites": {"Ba": {"Vzz_1e21_V_per_m2": 8.88, "asymmetry": 0.0, "Vzz_axis": "along c", "isotope": "137Ba", "quadrupole_coupling_size_MHz": 50.7, "highest_NQR_line_MHz": 25.3}, "Sr": {"Vzz_1e21_V_per_m2": -1.94, "asymmetry": 0.49, "isotope": "87Sr", "quadrupole_coupling_size_MHz": 14.3, "highest_NQR_line_MHz": 2.33}, "Ca": {"Vzz_1e21_V_per_m2": -0.3, "asymmetry": 0.02, "isotope": "43Ca", "quadrupole_coupling_size_MHz": 0.299, "highest_NQR_line_MHz": 0.064}}}, "ground_state": {"method": "r²SCAN", "program": "dft", "energy_above_hull_meV_per_atom": 57, "magnetic_order": "ferromagnetic"}, "notes_on_the_results": {"notes": ["At Sr and Ca, a coarser mesh of k-points may change the gradient by up to a quarter, or by 0.04 × 10²¹ V/m² where it is small.", "The gradients are those of the magnetic state, whose order, uneven filling of the orbitals or slight distortion can give a site a gradient or an asymmetry that the structure's symmetry forbids. Where it makes a site's atoms differ, the largest is given. Vzz runs from +7.67 to +8.88 at Ba. An NQR line leaves out the hyperfine field of that order, which would split it.", "The remaining notes are on the crystal's structure and ground state.", "DFT often gives a metal weak moments that the real one lacks, so this one's may not be real.", "In its magnetic order, a distortion shifts atoms by up to 0.09 Å, which is averaged out in the structure that is given."]}, "run_times": {"this_property": ["r²SCAN single point with electric field gradients, 2 runs (10 atoms, spin-polarised): 12 min (320 k-points) and 28 min (768 k-points) on 16 vCPUs (AMD EPYC)."]}}